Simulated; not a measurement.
{"material": "HfO2 with Te on 6.25% of the cation sites, stress-free", "wanted": "its permittivity, stiffness and piezoelectric constants", "series": ["HfO2 with 2 X on cation sites, in a cell of 32 formula units, stress-free: the element X changes", "Fluorite oxides with 2 Te on cation sites, in a cell of 32 formula units, stress-free: the host changes", "HfO2 with n Te on cation sites, in a cell of 32 formula units, stress-free: the number n changes"], "method": "Plane-wave PAW DFT in our DFT code, at 0 K, in a neutral periodic cell of 32 formula units, Hf30Te2O64, with a smooth cutoff centred at 570 eV (510 in HSE06). Structures were searched with the learned potential PET-MAD, and relaxed on the forces of r²SCAN+rVV10. The cations are in one fixed quasi-random arrangement. The search for the tetragonal phase leans against forms in which Hf and Zr lose their eighth bond, so such a form can lie lower. The cell's edges are relaxed and its angles held, but for the monoclinic one. Values in r²SCAN, PBEsol, LDA and HSE06 are each relaxed again in that functional, on its own lattice. Gaps are between the last filled and the first empty level on four k-points that include Γ, after a search for lower electronic states. Optical permittivities and Born charges are by perturbation theory, on k-points that our DFT code refines. The ions' harmonic response, the stiffness and the Berry phases are by finite differences on the k-point (¼, ¼, ¼), and in HSE06 on those four points.", "definitions": "Permittivities are relative and at fixed strain, stiffnesses are at fixed field, and piezoelectric constants are the proper ones. All are those of one domain, with no part from moving walls, hopping defects or a change of phase. Axes 1, 2 and 3 are x, y and z, which lie along or near each cell's a, b and c. In the polar phase a is the long axis, and c points along the polarisation as counted from the fluorite structure. The tetragonal phase has a cell like the fluorite's, and its fourfold axis is that of its largest shift, which is usually a. d33f is along c, with the plane across it clamped. A mean is a third of the trace. The effective polar frequency is that at which one vibration with all the Born charges' strength would give the ions' part of the permittivity. The shifts are means along axis 3, for a field or a strain along it, and linearity is tested only there. Coordinations are Hoppe's effective ones.", "known_errors": ["Mean errors of r²SCAN+rVV10 against measurements at room temperature, with marks that were set beforehand: monoclinic and polar fluorites' static permittivity, 17% on 4 values (mark 25%); bulk yttria-stabilised zirconia's static permittivity, 21% on 4 values (mark 20%) and 44% on 1 change with doping, which misses; doped tetragonal and cubic films' static permittivity, 41% on 6 values (mark 25%), which misses; yttria-stabilised zirconia's optical permittivity, 9% on 1 value (mark 10%).", "For HfO2 and its alloys alone, the sizes were off by these amounts: static permittivity −31 to +145% (8 values).", "For ZrO2 and its alloys alone, the sizes were off by these amounts: static permittivity −11 to +27% (6 values); optical permittivity +9% (1 value).", "Laboratories differ by up to about half on these permittivities. Stiffnesses, piezoelectric constants, strained films and uncompensated vacancies weren't checked against measurements.", "Against denser k-meshes, in one or two doped cells, the semilocal permittivities, stiffnesses and e33 moved by 0.2% at most, and the shears' e by under 2%, but the one k-point splits tetragonal HfO2's two equal principal values by up to 6%.", "In 16 polar cells VASP, along our DFT code's patterns of shifts, differed on average by 2.9% in the ions' part of ε33, 3.7% in e33 and 0.6% in C33.", "In 3 doped hafnias, the standard deviation between two or three quasi-random arrangements was 0 to 2% in the monoclinic phase's mean static permittivity, 1 to 5% in the polar one's, 18 to 39% in the tetragonal one's and 7 to 43% in e33.", "In 5 doped zirconias, the standard deviation between two or three quasi-random arrangements was 0 to 1% in the monoclinic phase's mean static permittivity, 1 to 10% in the polar one's, 2 to 7% in the tetragonal one's and 3 to 32% in e33."], "doubts": ["Some of these results are doubtful; see the notes after them."], "phases": {"polar orthorhombic (Pca2₁)": {"mean_static_permittivity": {"r²SCAN+rVV10": 22.2, "r²SCAN": 22.9, "PBEsol": 23.8, "LDA": 22.6, "HSE06": 21.9}, "static_permittivity_11_22_33": {"r²SCAN+rVV10": [20.7, 24.0, 22.0], "r²SCAN": [21.1, 24.9, 22.7], "PBEsol": [22.0, 26.2, 23.2], "LDA": [20.9, 24.9, 21.9], "HSE06": [20.0, 23.6, 22.0]}, "mean_optical_permittivity": {"r²SCAN+rVV10": 4.87, "r²SCAN": 4.84, "PBEsol": 5.31, "LDA": 5.33, "HSE06": 4.53}, "e33_C_per_m2": {"r²SCAN+rVV10": -1.04, "r²SCAN": -0.94, "PBEsol": -1.06, "LDA": -1.19, "HSE06": -0.95}, "e31_C_per_m2": {"r²SCAN+rVV10": -1.59, "r²SCAN": -1.84, "PBEsol": -1.61, "LDA": -1.37, "HSE06": -1.84}, "e32_C_per_m2": {"r²SCAN+rVV10": -1.23, "r²SCAN": -1.23, "PBEsol": -1.28, "LDA": -1.25, "HSE06": -1.2}, "e15_C_per_m2": {"r²SCAN+rVV10": -0.26, "r²SCAN": -0.31, "PBEsol": -0.27, "LDA": -0.21, "HSE06": -0.32}, "e24_C_per_m2": {"r²SCAN+rVV10": 0.62, "r²SCAN": 0.61, "PBEsol": 0.61, "LDA": 0.64, "HSE06": 0.53}, "d33_pm_per_V": {"r²SCAN+rVV10": -1.2, "r²SCAN": -0.8, "PBEsol": -1.2, "LDA": -1.8, "HSE06": -0.9}, "d31_pm_per_V": {"r²SCAN+rVV10": -3.1, "r²SCAN": -4.3, "PBEsol": -3.3, "LDA": -2.1, "HSE06": -4.4}, "d32_pm_per_V": {"r²SCAN+rVV10": -1.5, "r²SCAN": -1.3, "PBEsol": -1.7, "LDA": -1.6, "HSE06": -1.2}, "d15_pm_per_V": {"r²SCAN+rVV10": -2.6, "r²SCAN": -3.4, "PBEsol": -3.0, "LDA": -2.1, "HSE06": -3.6}, "d24_pm_per_V": {"r²SCAN+rVV10": 6.4, "r²SCAN": 6.4, "PBEsol": 6.8, "LDA": 6.7, "HSE06": 5.4}, "d33f_pm_per_V": {"r²SCAN+rVV10": -2.69, "r²SCAN": -2.42, "PBEsol": -2.84, "LDA": -3.06, "HSE06": -2.43}, "C11_C22_C33_GPa": {"r²SCAN+rVV10": [389, 393, 387], "r²SCAN": [365, 389, 387], "PBEsol": [372, 379, 373], "LDA": [410, 399, 388], "HSE06": [357, 393, 391]}, "C23_C13_C12_GPa": {"r²SCAN+rVV10": [130, 118, 155], "r²SCAN": [127, 109, 143], "PBEsol": [128, 117, 150], "LDA": [138, 134, 169], "HSE06": [125, 104, 139]}, "C44_C55_C66_GPa": {"r²SCAN+rVV10": [97, 98, 132], "r²SCAN": [95, 91, 127], "PBEsol": [90, 91, 125], "LDA": [95, 100, 136], "HSE06": [97, 90, 126]}, "Hill_bulk_and_shear_moduli_GPa": {"r²SCAN+rVV10": [219, 115], "r²SCAN": [211, 112], "PBEsol": [212, 108], "LDA": [230, 115], "HSE06": [208, 113]}, "gap_eV": {"r²SCAN+rVV10": 3.95, "r²SCAN": 3.99, "PBEsol": 3.51, "LDA": 3.45, "HSE06": 4.88}, "lattice_constants_A": {"r²SCAN+rVV10": [5.256, 5.036, 5.055], "r²SCAN": [5.272, 5.049, 5.071], "PBEsol": [5.251, 5.036, 5.054], "LDA": [5.204, 4.996, 5.01], "HSE06": [5.27, 5.052, 5.074]}, "what_explains_them_in_r²SCAN+rVV10": {"volume_per_cation_site_A3": 33.45, "density_g_per_cm3": 10.29, "by_element": {"Te": {"coordination": 4.6, "bond_A": 2.066, "bader_charge_e": 2.48, "mean_born_charge_e": 5.5, "shift_against_O_pm_per_MV_per_cm": 0.67, "shift_against_O_pm_per_percent_of_strain": -1.16}, "Hf": {"coordination": 6.8, "bond_A": 2.134, "bader_charge_e": 2.73, "mean_born_charge_e": 5.23, "shift_against_O_pm_per_MV_per_cm": 0.68, "shift_against_O_pm_per_percent_of_strain": -0.89}, "O": {"coordination": 3.4, "bond_A": 2.13, "bader_charge_e": -1.36, "mean_born_charge_e": -2.63}}, "largest_shear_stress_that_the_held_shape_leaves_GPa": 0.4, "anions'_mean_polar_shift_A": 0.277, "effective_polar_frequency_per_cm": 304, "ions'_part_of_the_permittivity_33": {"linear": 17.2, "between fields of ±1 MV/cm": 17.2}, "with_the_ions_clamped": {"e33_C_per_m2": 0.63, "C33_GPa": 442}, "ions'_part_of_e33_C_per_m2": {"linear": -1.68, "between strains of ±0.5%": -1.68}}}, "tetragonal (P4₂/nmc)": {"mean_static_permittivity": {"r²SCAN+rVV10": 35.4, "r²SCAN": 36.8, "PBEsol": 36.7, "LDA": 35.8, "HSE06": 36.0}, "static_permittivity's_principal_values": {"r²SCAN+rVV10": [21.5, 36.5, 48.2], "r²SCAN": [21.9, 38.8, 49.9], "PBEsol": [23.3, 38.2, 48.5], "LDA": [22.6, 36.2, 48.6], "HSE06": [21.5, 38.4, 48.2]}, "mean_optical_permittivity": {"r²SCAN+rVV10": 4.85, "r²SCAN": 4.82, "PBEsol": 5.3, "LDA": 5.33, "HSE06": 4.52}, "Hill_bulk_and_shear_moduli_GPa": {"r²SCAN+rVV10": [210, 64]}, "gap_eV": {"r²SCAN+rVV10": 4.11, "r²SCAN": 4.14, "PBEsol": 3.68, "LDA": 3.66, "HSE06": 5.02}, "lattice_constants_A": {"r²SCAN+rVV10": [5.199, 5.08, 5.088], "r²SCAN": [5.221, 5.092, 5.1], "PBEsol": [5.193, 5.078, 5.086], "LDA": [5.137, 5.037, 5.043], "HSE06": [5.215, 5.09, 5.1]}, "share_of_Hf_and_Zr_with_eight_bonds_of_those_that_vacancies_allow": {"r²SCAN+rVV10": 0.5, "r²SCAN": 0.43, "PBEsol": 0.47, "LDA": 0.53, "HSE06": 0.5}, "what_explains_them_in_r²SCAN+rVV10": {"volume_per_cation_site_A3": 33.59, "density_g_per_cm3": 10.247, "by_element": {"Te": {"coordination": 4.1, "bond_A": 2.032, "bader_charge_e": 2.48, "mean_born_charge_e": 5.28, "shift_against_O_pm_per_MV_per_cm": 1.33}, "Hf": {"coordination": 6.5, "bond_A": 2.13, "bader_charge_e": 2.74, "mean_born_charge_e": 5.25, "shift_against_O_pm_per_MV_per_cm": 1.57}, "O": {"coordination": 3.2, "bond_A": 2.128, "bader_charge_e": -1.36, "mean_born_charge_e": -2.63}}, "largest_shear_stress_that_the_held_shape_leaves_GPa": 0.8, "anions'_mean_tetragonal_shift_along_a_b_c_A": [0.28, 0.01, 0.04], "effective_polar_frequency_per_cm": 227, "ions'_part_of_the_permittivity_33": {"linear": 37.5, "between fields of ±1 MV/cm": 37.7}}}, "monoclinic (P2₁/c)": {"mean_static_permittivity": {"r²SCAN+rVV10": 18.4, "r²SCAN": 18.7, "PBEsol": 19.6, "LDA": 18.8, "HSE06": 17.8}, "static_permittivity's_principal_values": {"r²SCAN+rVV10": [15.6, 19.4, 20.1], "r²SCAN": [16.0, 19.7, 20.4], "PBEsol": [16.6, 20.6, 21.5], "LDA": [15.8, 19.7, 20.7], "HSE06": [15.5, 18.6, 19.4]}, "mean_optical_permittivity": {"r²SCAN+rVV10": 4.7, "r²SCAN": 4.66, "PBEsol": 5.1, "LDA": 5.13, "HSE06": 4.36}, "Hill_bulk_and_shear_moduli_GPa": {"r²SCAN+rVV10": [202, 99]}, "gap_eV": {"r²SCAN+rVV10": 3.78, "r²SCAN": 3.86, "PBEsol": 3.35, "LDA": 3.26, "HSE06": 4.77}, "lattice_constants_A": {"r²SCAN+rVV10": [5.301, 5.117, 5.184], "r²SCAN": [5.328, 5.137, 5.186], "PBEsol": [5.303, 5.119, 5.181], "LDA": [5.25, 5.073, 5.145], "HSE06": [5.33, 5.148, 5.18]}, "what_explains_them_in_r²SCAN+rVV10": {"angles_deg": [90.0, 90.0, 99.2], "volume_per_cation_site_A3": 34.7, "density_g_per_cm3": 9.92, "by_element": {"Te": {"coordination": 4.1, "bond_A": 2.028, "bader_charge_e": 2.49, "mean_born_charge_e": 5.42, "shift_against_O_pm_per_MV_per_cm": 0.7}, "Hf": {"coordination": 6.8, "bond_A": 2.129, "bader_charge_e": 2.72, "mean_born_charge_e": 5.17, "shift_against_O_pm_per_MV_per_cm": 0.51}, "O": {"coordination": 3.4, "bond_A": 2.127, "bader_charge_e": -1.36, "mean_born_charge_e": -2.59}}, "effective_polar_frequency_per_cm": 337, "ions'_part_of_the_permittivity_33": {"linear": 14.6, "between fields of ±1 MV/cm": 14.7}}}}, "changes": {"from": "HfO2, stress-free", "the polar phase's mean static permittivity": {"r²SCAN+rVV10": 1.3, "r²SCAN": 1.3, "PBEsol": 1.5, "LDA": 1.5, "HSE06": 1.1, "methods_agree_on_the_sign": "yes"}, "the polar phase's e33, in C/m²": {"r²SCAN+rVV10": 0.36, "r²SCAN": 0.33, "PBEsol": 0.28, "LDA": 0.28, "HSE06": 0.35, "methods_agree_on_the_sign": "yes"}, "the polar phase's d33 with its plane clamped, in pm/V": {"r²SCAN+rVV10": 0.73, "r²SCAN": 0.68, "PBEsol": 0.58, "LDA": 0.58, "HSE06": 0.68, "methods_agree_on_the_sign": "yes"}, "the tetragonal phase's mean static permittivity": {"r²SCAN+rVV10": -44.2, "r²SCAN": -85.3, "PBEsol": -48.7, "LDA": -20.4, "HSE06": -45.3, "methods_agree_on_the_sign": "yes"}, "the monoclinic phase's mean static permittivity": {"r²SCAN+rVV10": 1.1, "r²SCAN": 1.1, "PBEsol": 1.4, "LDA": 1.3, "HSE06": 0.8, "methods_agree_on_the_sign": "yes"}}, "r²SCAN+rVV10_structure_of_the_polar_phase": {"cell_A": [[10.513, 0.0, 0.0], [0.0, 10.072, 0.0], [0.0, 0.0, 10.111]], "fractional_positions": {"Te": "0.9781 0.0076 0.9924; 0.7726 0.5084 0.7429", "Hf": "0.9834 0.9904 0.5010; 0.0200 0.7628 0.7515; 0.0166 0.7575 0.2473; 0.9840 0.4836 0.0032; 0.9892 0.4901 0.4970; 0.0202 0.2638 0.7506; 0.0145 0.2578 0.2533; 0.7618 0.9870 0.7490; 0.7649 0.9862 0.2515; 0.7347 0.7581 0.0049; 0.7302 0.7624 0.4987; 0.7656 0.4897 0.2507; 0.7310 0.2626 0.9966; 0.7332 0.2576 0.5019; 0.4843 0.9902 0.0015; 0.4817 0.9913 0.4993; 0.5124 0.7588 0.7493; 0.5155 0.7562 0.2492; 0.4830 0.4882 0.0028; 0.4834 0.4893 0.5002; 0.5151 0.2573 0.7495; 0.5184 0.2561 0.2511; 0.2673 0.9904 0.7521; 0.2667 0.9877 0.2508; 0.2350 0.7560 0.0008; 0.2318 0.7569 0.5002; 0.2675 0.4917 0.7501; 0.2669 0.4895 0.2511; 0.2370 0.2592 0.9994; 0.2342 0.2556 0.4997", "O": "0.8654 0.8536 0.8756; 0.8823 0.8539 0.6271; 0.8650 0.8577 0.3805; 0.8677 0.8361 0.1372; 0.9365 0.5870 0.8153; 0.8159 0.5907 0.5713; 0.9326 0.5885 0.3207; 0.8130 0.5807 0.0613; 0.8833 0.3353 0.8858; 0.8884 0.3570 0.6233; 0.8670 0.3542 0.3775; 0.8811 0.3538 0.1315; 0.9374 0.0845 0.8178; 0.8171 0.0896 0.5722; 0.9339 0.0867 0.3152; 0.8135 0.0857 0.0638; 0.6155 0.8928 0.8757; 0.6309 0.8955 0.6239; 0.6156 0.8931 0.3751; 0.6309 0.8947 0.1256; 0.6895 0.6726 0.8070; 0.5656 0.6601 0.5677; 0.6842 0.6600 0.3200; 0.5673 0.6583 0.0681; 0.6042 0.3794 0.8849; 0.6275 0.3924 0.6217; 0.6178 0.3937 0.3748; 0.6322 0.3941 0.1278; 0.6854 0.1575 0.8177; 0.5665 0.1574 0.5688; 0.6850 0.1581 0.3216; 0.5682 0.1566 0.0738; 0.3685 0.8531 0.8754; 0.3820 0.8549 0.6252; 0.3659 0.8515 0.3751; 0.3878 0.8544 0.1245; 0.4374 0.5880 0.8201; 0.3174 0.5894 0.5696; 0.4346 0.5867 0.3174; 0.3157 0.5871 0.0715; 0.3636 0.3557 0.8745; 0.3818 0.3530 0.6250; 0.3668 0.3534 0.3754; 0.3836 0.3513 0.1256; 0.4333 0.0889 0.8207; 0.3157 0.0876 0.5689; 0.4342 0.0876 0.3200; 0.3127 0.0868 0.0685; 0.1247 0.8938 0.8732; 0.1321 0.8948 0.6257; 0.1149 0.8924 0.3777; 0.1465 0.8769 0.1359; 0.1843 0.6600 0.8178; 0.0651 0.6594 0.5720; 0.1813 0.6533 0.3253; 0.0643 0.6563 0.0674; 0.1210 0.3987 0.8745; 0.1355 0.3940 0.6247; 0.1170 0.3912 0.3759; 0.1334 0.3925 0.1269; 0.1837 0.1605 0.8190; 0.0662 0.1601 0.5677; 0.1830 0.1580 0.3168; 0.0607 0.1721 0.0605"}}, "notes_on_the_results": {"doubts": ["In every method the tetragonal cell has distorted with the cell's own period, and only 43 to 53% of the Hf and Zr that could have eight bonds keep them. That can halve its permittivity."]}, "run_times": ["one phase's search with PET-MAD, and its r²SCAN+rVV10 relaxations in our DFT code, 6 runs (96 atoms): 171 to 840 s each on 8 vCPUs (AMD EPYC).", "r²SCAN+rVV10 relaxations and responses to fields and strains, for 3 phases, in our DFT code (96 atoms): 4,912 s on 16 vCPUs (AMD EPYC).", "the phases relaxed again in r²SCAN, in our DFT code, with steps from PET-MAD (96 atoms): 239 s on 8 vCPUs (AMD EPYC).", "r²SCAN relaxations and responses to fields and strains, for 3 phases, in our DFT code (96 atoms): 2,397 s on 16 vCPUs (AMD EPYC).", "the phases relaxed again in PBEsol, in our DFT code, with steps from PET-MAD (96 atoms): 262 s on 8 vCPUs (AMD EPYC).", "PBEsol relaxations and responses to fields and strains, for 3 phases, in our DFT code (96 atoms): 1,694 s on 16 vCPUs (AMD EPYC).", "the phases relaxed again in LDA, in our DFT code, with steps from PET-MAD (96 atoms): 228 s on 8 vCPUs (AMD EPYC).", "LDA relaxations and responses to fields and strains, for 3 phases, in our DFT code (96 atoms): 1,631 s on 16 vCPUs (AMD EPYC).", "HSE06 relaxations and responses to fields and strains, for 3 phases, in our DFT code (96 atoms): 562 s on one H200."]}